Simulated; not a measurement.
{"formula": "LaMgPd", "space_group": "Pnma", "property": "electric field gradients and quadrupole couplings", "method": {"name": "r²SCAN", "program": "our DFT code", "known_error": "In our tests on 74 crystals, 83 quadrupole couplings of various elements lay typically 10% from the measured ones, and within 25% four times in five, though small ones can be far off."}, "notes": ["The gradients are for atoms at rest. Vzz is the tensor's principal value of largest size. A coupling is the size of eQVzz/h, for the isotope's tabulated quadrupole moment Q (Stone, IAEA, INDC(NDS)-0833, 2021).", "The gradient at Pd is what is left of large parts that cancel. In our repeats of gradients over 0.3 × 10²¹ V/m² that passed our other checks, our DFT code's and VASP's sizes differed by over a quarter at 3 of 36 sites of Pd and 12 of 55 of Pt."], "caution": "Some of these results are doubtful; see the notes after them.", "structure": {"cell": {"a": 7.42, "b": 4.406, "c": 8.776}, "sites": [["La", "4c", 0.0464, 0.25, 0.1813], ["Mg", "4c", 0.129, 0.25, 0.5594], ["Pd", "4c", 0.2526, 0.25, 0.8812]], "relaxed_in": "r²SCAN", "starting_structure": "a calculated one from the Alexandria database"}, "values": {"sites": {"La": {"Vzz_1e21_V_per_m2": 6.38, "asymmetry": 0.91, "Vzz_axis": "towards a neighbouring Pd", "isotope": "139La", "quadrupole_coupling_size_MHz": 31.8, "highest_NQR_line_MHz": 6.2}, "Mg": {"Vzz_1e21_V_per_m2": -0.28, "asymmetry": 0.36, "isotope": "25Mg", "quadrupole_coupling_size_MHz": 1.37, "highest_NQR_line_MHz": 0.401}, "Pd": {"Vzz_1e21_V_per_m2": 10.0, "asymmetry": 0.88, "isotope": "105Pd", "quadrupole_coupling_size_MHz": 160, "highest_NQR_line_MHz": 43.2}}}, "ground_state": {"method": "r²SCAN", "program": "our DFT code", "energy_above_hull_meV_per_atom": 12, "magnetic_order": "none"}, "notes_on_the_results": {"notes": ["At Mg and Pd, a coarser mesh of k-points may change the gradient by up to a quarter, or by 0.04 × 10²¹ V/m² where it is small.", "Where the asymmetry is near 1, Vzz's sign and axis say little.", "The remaining notes are on the crystal's structure and ground state.", "The crystal lies 12 meV per atom above another structure of this formula, one from the Materials Project in space group P-62m."]}, "run_times": {"this_property": ["Our DFT code, r²SCAN single point with electric field gradients, 2 runs (12 atoms): 12 s (320 k-points) and 19 s (600 k-points) on 16 vCPUs."]}}